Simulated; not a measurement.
{"formula": "Mg3CdO4", "space_group": "Pmn2_1", "property": "second-order optical susceptibility", "method": {"name": "r²SCAN perturbation theory to third order, for the electrons at low frequency with the ions held", "program": "The DFT code, with our own scripts for the figures over directions", "known_error": "In our tests on 17 crystals with gaps over 1.5 eV in r²SCAN, a main entry was typically 15% from the one measured with infrared light and at worst 3 times it, in NaNO₂, and small entries were far rougher."}, "notes": ["The response has local fields but no excitons, and keeps r²SCAN's own gap, which is about 2.8 eV on its k-mesh, though a mesh can miss the band edges.", "d is half of χ⁽²⁾, in Voigt's notation with x, y and z along a, b and c. Symmetry, and Kleinman's at low frequency, gives the entries that aren't listed, and all change sign in the inverted crystal.", "A powder's d is Kurtz and Perry's root mean square over orientations, which ignores phase matching. The largest d is a size, without its sign.", "Miller's ratio is the powder's d over the cube of the mean linear susceptibility.", "The remaining notes are on the crystal's structure and ground state.", "The gap in r²SCAN is typically 20 to 30% too narrow, by our tests."], "caution": "The crystal's structure or ground state is in some doubt; see the notes after the results.", "values": {"powder_d_pm_per_V": 1.84, "largest_d_with_pump_and_harmonic_polarised_alike_pm_per_V": 4.2, "light_polarised_for_that_d": "along c", "d_pm_per_V": {"d33": 4.2, "d32": -1.25, "d31": -1.22}, "refractive_indices_for_light_polarised": {"along a": 1.801, "along b": 1.796, "along c": 1.833}, "miller_ratio_pm_per_V": 0.156}, "structure": {"cell": {"a": 6.705, "b": 5.798, "c": 5.269}, "sites": [["Mg", "2a", 0, 0.1748, 0], ["Mg", "4b", 0.2488, 0.6642, 0.0006], ["Cd", "2a", 0, 0.8355, 0.5057], ["O", "2a", 0, 0.1978, 0.6256], ["O", "2a", 0, 0.8402, 0.0797], ["O", "4b", 0.2311, 0.3457, 0.127]], "relaxed_in": "r²SCAN", "starting_structure": "a calculated one from the Alexandria database"}, "ground_state": {"method": "r²SCAN", "program": "dft", "energy_above_hull_meV_per_atom": 106, "magnetic_order": "none"}, "notes_on_the_results": {"notes": ["The remaining notes are on the crystal's structure and ground state.", "Another structure of this formula, one built by analogy with a form of Ca₃CdO₄, in space group Cmmm, lies 29 meV per atom below the crystal."]}, "run_times": {"this_property": ["r²SCAN DFPT Raman tensors and χ⁽²⁾ with their ground state (16 atoms, 80 k-points, further k-points of its own for the field's response): 2.9 min on 16 vCPUs (AMD EPYC)."]}}